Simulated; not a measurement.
{"formula": "CaO2", "space_group": "Pna2_1", "property": "elastic stiffness", "method": {"name": "r²SCAN, from the stresses under strains of about 1% with the atoms relaxed, at 0 K", "program": "dft", "known_error": "In our tests of r²SCAN on semiconductors and insulators without moments, the bulk modulus was typically 6% from the measured one (167 crystals), and the shear modulus 4%, mostly too high (57)."}, "notes": ["The constants are the independent ones, in Voigt's notation, with x along a and y in the plane of a and b.", "The first three moduli are a polycrystal's, as Hill's means of Reuss's and Voigt's bounds, and they give the sound speeds and the Debye temperature. The hydrostatic bulk modulus is a single crystal's, in the limit of zero pressure. The minimum conductivity is Cahill's estimate of what vibrations alone would carry in the same solid fully disordered, at high temperature, and isn't the crystal's.", "An elastically stable crystal can still have unstable vibrations.", "The remaining notes are on the crystal's structure and ground state.", "The gap in r²SCAN is typically 20 to 30% too narrow, by our tests."], "structure": {"cell": {"a": 7.035, "b": 3.581, "c": 5.908}, "sites": [["Ca", "4a", 0.1264, 0.1534, 0], ["O", "4a", 0.081, 0.3492, 0.3933], ["O", "4a", 0.1653, 0.1592, 0.5946]], "relaxed_in": "r²SCAN", "starting_structure": "a calculated one from the Open Quantum Materials Database"}, "values": {"bulk_modulus_GPa": 101, "shear_modulus_GPa": 50.7, "young_modulus_GPa": 130, "poisson_ratio": 0.28, "elastically_stable": true, "elastic_constants_GPa": {"C11": 164, "C12": 66.0, "C13": 74.2, "C22": 166, "C23": 71.5, "C33": 155, "C44": 45.2, "C55": 50.4, "C66": 71.4}, "density_g_per_cm3": 3.22, "hydrostatic_bulk_modulus_GPa": 101, "bulk_modulus_bounds_GPa": [101, 101], "shear_modulus_bounds_GPa": [49.9, 51.6], "universal_anisotropy_index": 0.18, "bulk_over_shear_modulus": 1.99, "young_moduli_along_x_y_z_GPa": [121, 125, 109], "linear_compressibilities_along_x_y_z_per_TPa": [3.24, 3.27, 3.4], "longitudinal_sound_speed_km_per_s": 7.24, "transverse_sound_speed_km_per_s": 3.97, "mean_sound_speed_km_per_s": 4.43, "debye_temperature_K": 570, "minimum_lattice_thermal_conductivity_W_per_m_K": 1.6}, "measured": ["Measured on CaO2 (I4/mmm): density 3.23 g/cm³."], "ground_state": {"method": "r²SCAN", "program": "dft", "energy_above_hull_meV_per_atom": 0, "magnetic_order": "none"}, "run_times": {"this_property": ["r²SCAN relaxation in a fixed cell for the elastic constants, 6 runs (12 atoms, 120 k-points, 4 steps): 8 to 13 s each on 16 vCPUs (AMD EPYC), summing to 65 s.", "r²SCAN relaxation in a fixed cell for the elastic constants (12 atoms, 120 k-points, 1 step): 19 s on 4 vCPUs (AMD EPYC).", "Together these used 19 vCPU-minutes."]}}